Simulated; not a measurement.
{"formula": "Y3CoTe", "space_group": "P2_1/m", "property": "relaxed structure and formation energy", "method": {"name": "r²SCAN+rVV10", "program": "dft", "known_error": "On compounds with a large volume per atom in our tests, it missed measured formation enthalpies by 0.06 eV per atom and volumes by 1.7% on average. Its competing phases and elements may have used any of our builds. Put on one zero, their energies agreed within 0.13 meV per atom in nine of ten, but about one magnetic run in fifty ended in another state."}, "notes": ["A learned potential took the relaxation's first steps, and DFT finished it. No distortion of lower symmetry was looked for, except any that an order of spins or orbitals brings, so the crystal may be unstable against one.", "The values with spin–orbit coupling rest on a further run, with no atom moved and the spins started along c. All the others leave it out.", "The hull is built from a list of measured and predicted phases of these elements, in the same method. Most of those were relaxed by a learned potential and then loosely by DFT, which in a few left the potential's cell as it was.", "In our tests the cohesive energies of 22 transition metals missed by 0.4 eV per atom on average, and a compound carries its elements' errors in proportion.", "The states at the Fermi level are averaged over about 0.1 eV.", "A label such as Y1 counts that element's sites, in the structure's order.", "Our list of phases has no other structure of this formula, so none was compared.", "r²SCAN+rVV10 can give a metal moments that are too large, or that the real one lacks, and can choose the wrong order."], "caution": "Some of these results are doubtful; see the notes after them.", "values": {"formation_energy_eV_per_atom": -0.679, "energy_above_hull_meV_per_atom": 30, "cohesive_energy_eV_per_atom": 4.78, "band_gap_eV": 0.0, "states_at_fermi_level_per_eV_per_atom": 0.53, "unenhanced_sommerfeld_coefficient_mJ_per_K2_per_mol_of_atoms": 1.24, "density_g_per_cm3": 5.79, "volume_Å3_per_atom": 26.02, "magnetic_order": "antiferromagnetic", "kind_of_order_is_decided_in_this_method": true, "net_moment_μB_per_formula_unit": 0.0, "formation_energy_with_spin_orbit_eV_per_atom": -0.676, "band_gap_with_spin_orbit_eV": 0.0, "states_at_fermi_level_with_spin_orbit_per_eV_per_atom": 0.53, "dimensions_of_bonding": 3, "is_polar": false, "nearest_neighbours_Å": {"Co–Co": 2.26, "Y–Co": 2.76, "Y–Te": 3.15}, "neighbours": {"Y1": "3 Co (1 at 2.76 and 2 at 2.96 Å), 2 Te at 3.24 Å and 6 Y at 3.57 to 3.82 Å", "Y2": "3 Te (2 at 3.16 and 1 at 3.29 Å), 1 Co at 3.24 Å and 9 Y at 3.50 to 3.95 Å", "Y3": "3 Co (2 at 2.90 and 1 at 2.93 Å), 3 Te (2 at 3.15 and 1 at 3.18 Å) and 4 Y (2 at 3.50 and 2 at 3.70 Å)", "Co": "2 Co at 2.26 Å (122° apart) and 7 Y at 2.76 to 3.24 Å", "Te": "8 Y at 3.15 to 3.29 Å"}, "lowest_mixture_of_other_formulas": [{"formula": "Y5Co2Te2", "space_group": "Cmcm", "share_of_atoms": 0.9, "formation_energy_eV_per_atom": -0.788, "structure_is_from": "the Materials Project"}, {"formula": "Y", "share_of_atoms": 0.1}], "energy_above_that_mixture_meV_per_atom": 30}, "structure": {"cell": {"a": 8.191, "b": 3.948, "c": 8.443, "beta": 107.65}, "sites": [["Y", "2e", 0.0624, 0.25, 0.2353], ["Y", "2e", 0.313, 0.25, 0.9344], ["Y", "2e", 0.6804, 0.25, 0.4055], ["Co", "2e", 0.0522, 0.25, 0.5591], ["Te", "2e", 0.6225, 0.25, 0.7609]], "relaxed_in": "r²SCAN+rVV10", "before_relaxation": {"source": "a calculated one from the Alexandria database", "space_group": "P2_1/m", "cell": {"a": 8.147, "b": 3.939, "c": 8.471, "beta": 106.4}, "sites": [["Y", "2e", 0.0648, 0.25, 0.2467], ["Y", "2e", 0.3049, 0.25, 0.931], ["Y", "2e", 0.6891, 0.25, 0.4063], ["Co", "2e", 0.0574, 0.25, 0.5778], ["Te", "2e", 0.6173, 0.25, 0.7615]]}}, "notes_on_the_results": {"notes": ["Through its 2 Te, Y1 shares edges with 2 Y, and corners with 10 Y (Y–Te–Y 70 to 155°). Through their 3 Te, Y2 and Y3 each share edges with 4 Y, and corners with 13 Y (Y–Te–Y 66 to 155°). That count leaves out Co.", "The formation energy is relative to hcp Y (ferromagnetic in r²SCAN+rVV10, unlike the real metal; the moments lower that metal by about 40 meV per Y atom), ferromagnetic fcc Co (lower in r²SCAN+rVV10 than its usual form) and trigonal Te.", "Against the structure on which the magnetic orders were first compared, the lowest one's relaxation strains the crystal by up to 2.3% and shifts atoms by up to 0.06 Å."]}, "run_times": {"relaxation_and_ground_state": ["The learned potential PET-OMat, first guess at the structure, which DFT may not use (10 atoms): 8 s on 4 vCPUs (Intel Xeon).", "r²SCAN+rVV10 single point, 5 runs (spin-polarised): from 9 s (10 atoms, 36 k-points) to 1.8 min (40 atoms, 36 k-points, light settings) on 16 vCPUs, summing to 3.8 min.", "r²SCAN+rVV10 single point, 10 runs: from 34 s (10 atoms, 120 k-points, light settings) to 4.3 min (20 atoms, 168 k-points, spin-polarised) on 4 vCPUs, summing to 20 min.", "r²SCAN+rVV10 single point, 2 runs (20 atoms, spin-polarised, light settings): 4 s (72 k-points) and 5 s (60 k-points) on one H100 GPU.", "r²SCAN+rVV10 relaxation (10 atoms, 150 k-points, spin-polarised, 9 steps): 96 s on 4 vCPUs (AMD EPYC 9R45).", "r²SCAN+rVV10 relaxation (20 atoms, 84 k-points, spin-polarised, 7 steps): 58 s on 16 vCPUs (AMD EPYC 9R45).", "r²SCAN+rVV10 single point with band energies (20 atoms, 168 k-points, bands at 140 k-points, spin-polarised): 7 s on one H100 GPU.", "r²SCAN+rVV10 single point with density of states (20 atoms, 36 k-points, 288-point k-mesh for the density of states, spin-polarised): 36 s on 16 vCPUs (AMD EPYC).", "r²SCAN+rVV10+SOC single point with density of states (20 atoms, 36 k-points, 288-point k-mesh for the density of states): 10 s on one H100 GPU.", "Together these used 2.9 vCPU-hours and 27 s of an H100."]}}